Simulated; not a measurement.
{"formula": "Bi4Ru6O19", "space_group": "P1", "property": "orbital make-up of the electronic states", "method": {"name": "r²SCAN, with Löwdin's projections of the states", "program": "our DFT code", "known_error": "In our tests on 61 crystals, our DFT code and VASP agreed within 0.05 eV on a centre and 1 point on a share nine times in ten, but another choice of orbitals often changes a share by 10 to 60% of itself, and typically moves a centre by 0.1 eV, or by 0.3 for an early metal's d and 0.7 for a metal's p."}, "notes": ["Our DFT code projects the states on free atoms' orbitals, made orthogonal by Löwdin's method, and our own script averages over energy, so counts and shares are approximate.", "A shell's centre is the mean energy of the middle 80% of its filled states, over all its element's atoms, and its marks are the means around their 10% and 90% points. Its count includes its share of the bonds, so a formally empty shell has one too.", "What a shell has below the lowest energy that is counted, as in the 2s bands of N, O and F, is left out, so its count can be short.", "Energies are from the valence-band top, and states are counted down to −12 eV, or −17 for Bi 6s. A shell may have gaps between its marks, so its centre is a mean and needn't be a level. Weight in a distant band can pull a mark far out, and the centre too.", "The shares of the highest filled and the lowest empty state are means over any states that are degenerate with them. Those within 0.3 eV can differ, since a flatter band nearby can outweigh that state.", "The rest of the states lies in shells that aren't named, such as most elements' outer s, or in no orbital, as between the atoms. Most metals' empty p shells aren't projected on, so their neighbours' counts and shares take in part of that weight.", "These states are calculated without spin–orbit coupling, which would split Bi 6p.", "The remaining notes are on the crystal's structure and ground state.", "The magnetic orders were compared without spin–orbit coupling, which is strong on Ru, and can change which is lowest.", "r²SCAN can choose the wrong magnetic order, or give one to a crystal that really has none."], "caution": "The crystal's structure or ground state is in some doubt; see the notes after the results.", "structure": {"cell": {"a": 7.716, "b": 7.771, "c": 7.792, "alpha": 109.41, "beta": 109.27, "gamma": 109.14}, "sites": [["Bi", "1a", 0, 0, 0], ["Bi", "1a", 0.0005, 0.2897, 0.6867], ["Bi", "1a", 0.2981, 0.5948, 0.2796], ["Bi", "1a", 0.6106, 0.3103, 0.0102], ["Ru", "1a", 0.1181, 0.9284, 0.4788], ["Ru", "1a", 0.3461, 0.7977, 0.8414], ["Ru", "1a", 0.4798, 0.4294, 0.6225], ["Ru", "1a", 0.4884, 0.1555, 0.3514], ["Ru", "1a", 0.6239, 0.7993, 0.1186], ["Ru", "1a", 0.8455, 0.6615, 0.4906], ["O", "1a", 0.0349, 0.2995, 0.9879], ["O", "1a", 0.0466, 0.6735, 0.726], ["O", "1a", 0.2573, 0.9186, 0.3099], ["O", "1a", 0.2824, 0.236, 0.6694], ["O", "1a", 0.3026, 0.2896, 0.309], ["O", "1a", 0.3101, 0.561, 0.6169], ["O", "1a", 0.311, 0.6295, 0.9872], ["O", "1a", 0.3486, 0.9335, 0.683], ["O", "1a", 0.3551, 0.0467, 0.0436], ["O", "1a", 0.5961, 0.6017, 0.2374], ["O", "1a", 0.6351, 0.0012, 0.3592], ["O", "1a", 0.645, 0.5848, 0.9229], ["O", "1a", 0.6553, 0.2936, 0.655], ["O", "1a", 0.6623, 0.9734, 0.9835], ["O", "1a", 0.6797, 0.6584, 0.6198], ["O", "1a", 0.7138, 0.3573, 0.3437], ["O", "1a", 0.9274, 0.9627, 0.2717], ["O", "1a", 0.9758, 0.618, 0.3089], ["O", "1a", 0.9781, 0.9736, 0.6535]], "relaxed_in": "r²SCAN", "starting_structure": "a calculated one from the Alexandria database"}, "values": {"filled_shells": {"Bi 6s": {"electrons_per_atom": 1.8, "centre_eV": -9.74, "lower_mark_eV": -11.2, "upper_mark_eV": -3.3}, "Bi 6p": {"electrons_per_atom": 1.2, "centre_eV": -4.68, "lower_mark_eV": -7.3, "upper_mark_eV": -1.4}, "Ru 4d": {"electrons_per_atom": 5.8, "centre_eV": -4.16, "lower_mark_eV": -7.3, "upper_mark_eV": -0.4}, "O 2p": {"electrons_per_atom": 4.8, "centre_eV": -4.16, "lower_mark_eV": -7.1, "upper_mark_eV": -1.7}}, "shares_within_0.3_eV_of_the_valence_band_top_percent": {"Ru 4d": 62, "O 2p": 32, "Bi 6p": 3, "Bi 6s": 1, "the rest": 2}, "shares_within_0.3_eV_of_the_conduction_band_bottom_percent": {"Ru 4d": 65, "O 2p": 26, "Bi 6p": 6, "the rest": 2}, "shares_of_the_highest_filled_state_percent": {"Ru 4d": 65, "O 2p": 29, "Bi 6p": 3, "Bi 6s": 1, "the rest": 2}, "shares_of_the_lowest_empty_state_percent": {"Ru 4d": 67, "O 2p": 24, "Bi 6p": 6, "the rest": 2}}, "ground_state": {"method": "r²SCAN", "program": "our DFT code", "energy_above_hull_meV_per_atom": 77, "magnetic_order": "antiferromagnetic"}, "notes_on_the_results": {"notes": ["The remaining notes are on the crystal's structure and ground state.", "The crystal's relaxation began in space group I23 with 29 atoms in the primitive cell, and didn't keep that symmetry.", "Against the structure on which the magnetic orders were first compared, the lowest one's relaxation strains the crystal by up to 1.4% and shifts atoms by up to 0.60 Å.", "The ground state's band edges weren't searched for again with spin–orbit coupling, so its gap with that may be too wide.", "Without a U, the gap in r²SCAN of a compound with moments on an open d shell can be several times too narrow."]}, "run_times": {"this_property": ["Our DFT code, r²SCAN single point with density of states (58 atoms, 48 k-points, 320-point k-mesh for the density of states, spin-polarised): 36 min on 16 vCPUs (AMD EPYC)."]}}